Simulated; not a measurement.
{"formula": "Na2La(CO3)(PO4)", "space_group": "P2_1/m", "property": "band gap", "method": {"name": "HSE06, without phonons or spin–orbit coupling, but for the values that name the coupling", "program": "dft"}, "values": {"band_gap_eV": 6.03, "gap_type": "direct", "valence_top_at": "Γ", "conduction_bottom_at": "Γ", "least_direct_gap_eV": 6.03, "band_gap_with_spin_orbit_eV": 6.03}, "structure": {"cell": {"a": 5.199, "b": 7.08, "c": 9.427, "beta": 88.92}, "sites": [["Na", "4f", 0.2612, 0.0081, 0.1928], ["La", "2e", 0.2098, 0.25, 0.5909], ["C", "2e", 0.2277, 0.25, 0.8998], ["P", "2e", 0.7252, 0.25, 0.3983], ["O", "2e", 0.0088, 0.25, 0.8358], ["O", "2e", 0.246, 0.25, 0.0322], ["O", "2e", 0.4491, 0.25, 0.3448], ["O", "2e", 0.4318, 0.25, 0.8157], ["O", "2e", 0.7025, 0.25, 0.5641], ["O", "4f", 0.1167, 0.5751, 0.645]], "relaxed_in": "r²SCAN", "starting_structure": "a calculated one from the Materials Project"}, "ground_state": {"method": "r²SCAN", "program": "dft", "energy_above_hull_meV_per_atom": 57, "band_gap_eV": 4.54, "magnetic_order": "none"}, "notes_on_the_results": {"notes": ["Spin–orbit coupling doesn't change the gap in r²SCAN on this structure, and so is taken not to change HSE06's."], "on_the_method": {"known_error": "In our tests on 19 crystals other than halides to which it gave over 6 eV, HSE06 missed the measured gap, mostly an edge of absorption, by 0.65 eV on average, and was usually too narrow."}}, "run_times": {"this_property": ["HSE06 single point with band energies (24 atoms, 18 k-points, bands at 6 k-points): 12 s on 16 vCPUs (AMD EPYC).", "r²SCAN+SOC single point with band energies (24 atoms, 36 k-points, with a search for the band edges over many further k-points): 35 s on 16 vCPUs (Intel Xeon).", "Together these used 13 vCPU-minutes.", "Of these, the runs added for a study of the band edges with spin–orbit coupling (methods run: r²SCAN+SOC) used 9.3 vCPU-minutes.", "A calculation may also rest on runs that weren't added for it."]}}